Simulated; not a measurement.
{"material": "ZrB₁₂ on AlSb(001)", "family": "metallic compounds on III–V and II–VI semiconductors", "design": {"semiconductor": "AlSb", "face": "(001)", "contact": "ZrB12"}, "name": "ZrB₁₂ on AlSb(001)", "semiconductor": "AlSb", "semiconductor_face": "(001)", "contact": "ZrB12", "contact_structure": "relaxed from COD 8100741", "contact_space_group": "Fm-3m", "spin": "none, so any magnetic order is left out", "terminating_element": null, "segregated_element": null, "method": "Periodic cells of alternating semiconductor and contact, each with two interfaces and its own orientation of the contact, which takes the strain. The learned potential PET-MAD chose each cell's endings and arrangement. Our DFT code then relaxed all but the semiconductor's middle in r²SCAN (PAW, 480 eV). A barrier joins r²SCAN's Fermi level to the bulk's HSE06 band edges through the electrostatic potential in that middle, with spin–orbit coupling in the valence edge. It and the interface energy are means of the cell's two interfaces. The interface energy is against the bulk semiconductor and the strained contact, whose strain energy is the learned potential's, at the chemical potentials given, which are in the middle of any range that is left free, and against the pure element for any added atoms. That with no reservoir has each cell at the potentials that favour it least, of those that the two crystals allow. A relaxation has settled once its forces are under 0.12 eV/Å and the next step promises under 0.03 eV, or once they are under 0.35 eV/Å and two steps have gained under 0.03 eV.", "check_against_measurements": {"summary": "This method failed its comparison with measurements on such contacts. Against 47 published barriers of cleanly laid contacts on III–V crystals, nearly all pure metals and two on an antimony-covered face, it was 0.30 eV off (root mean square), and 0.19 eV too low on average. The difference between two contacts on one crystal was 0.22 eV off, which is worse than the 0.17 eV of predicting none, though the difference between two semiconductors under one metal did beat that. These compounds, the ordered alloys and interface energies are unchecked. So these values are this method's, and aren't known to be a real contact's.", "properties": {}}, "notes": ["with one cell, the barrier is that of the arrangement found, and another search could give a different one", "every interface is clean and at 0 K; the search lets the outer 3 to 4 Å of each crystal mix, which for a reactive metal can take up most or all of the contact, as that may be only 11 Å thick", "the search is short and can miss the lowest arrangement, and the barriers have no image lowering or band bending", "the k-mesh is shifted to leave out the zone's centre, so states at a band's very edge aren't sampled; a negative barrier means that the Fermi level lies in the band, and its size is rough", "VASP supplied the band edges' small steps from the k-mesh to the true extrema, and the spin–orbit shift"], "electron_barrier_eV": 0.86, "hole_barrier_eV": 0.71, "hse06_band_gap_eV": 1.57, "interface_energy_J_per_m2": 0.96, "interface_energy_with_no_reservoir_J_per_m2": 1.8, "values_are": "means over the cells", "cells_without_a_result": 0, "barrier_standard_error_eV": 0.14, "barrier_standard_error_is": "from the 0.14 eV by which such a contact's cells usually scatter", "chemical_potentials_against_the_elements_eV": {"Al": -0.27, "Sb": -0.27, "Zr": -1.48, "B": -0.12}, "cells": [{"contact_face": "(111)", "contact_strains_percent": [0.3, -3.5], "area_angstrom2": 114.6, "formula": "Al54B180Sb48Zr22", "electron_barrier_eV": 0.86, "hole_barrier_eV": 0.71, "interface_energy_J_per_m2": 0.96, "k_mesh": [4, 2, 1], "largest_force_eV_per_angstrom": 0.113, "relaxation_settled": true, "thickest_mixed_layer_angstrom": 1.1, "contact_atoms": 202, "contact_atoms_over_3.6_angstrom_from_the_semiconductors": 107, "structure_from_the_learned_potential": {"lattice_angstrom": [[-8.74, 0.0, 0.0], [-4.37, -13.11, 0.0], [5.543, 5.835, 39.839]], "species": ["B", "B", "B", "B", "B", "B", "B", "B", "B", "B", "B", "B", "B", "B", "B", "B", "B", "B", "B", "B", "B", "B", "B", "B", "B", "B", "B", "B", "B", "B", "B", "B", "B", "B", "B", "B", "B", "B", "B", "B", "B", "B", "B", "B", "B", "Zr", "Zr", "Zr", "Zr", "Zr", "Al", "Al", "Al", "Al", "Al", "Al", "Zr", "Sb", "Sb", "Sb", "Sb", "Sb", "Sb", "Al", "Al", "Al", "Al", "Al", "Al", "Sb", "Sb", "Sb", "Sb", "Sb", "Sb", "Al", "Al", "Al", "Al", "Al", "Al", "Sb", "Sb", "Sb", "Sb", "Sb", "Sb", "Al", "Al", "Al", "Al", "Al", "Al", "Sb", "Sb", "Sb", "Sb", "Sb", "Sb", "Al", "Al", "Al", "Al", "Al", "Al", "Sb", "Sb", "Sb", "Sb", "Sb", "Sb", "Al", "Al", "Al", "Al", "Al", "Al", "Sb", "Sb", "Sb", "Sb", "Sb", "Sb", "Al", "Al", "Al", "Al", "Al", "Al", "Sb", "Sb", "Sb", "Sb", "Sb", "Sb", "Al", "Al", "Al", "Al", "Al", "Al", "Sb", "Sb", "Sb", "Sb", "Sb", "Sb", "Zr", "Al", "Al", "Al", "Al", "Al", "Al", "Zr", "Zr", "Zr", "Zr", "Zr", "B", "B", "B", "B", "B", "B", "B", "B", "B", "B", "B", "B", "B", "B", "B", "B", "B", "B", "B", "B", "B", "B", "B", "B", "B", "B", "B", "B", "B", "B", "B", "B", "B", "B", "B", "B", "B", "B", "B", "B", "B", "B", "B", "B", "B", "B", "B", "B", "B", "B", "B", "B", "B", "B", "B", "B", "B", "B", "B", "B", "Zr", "Zr", "Zr", "Zr", "Zr", "B", "B", "B", "B", "B", "B", "B", "B", "B", "B", "B", "B", "B", "B", "B", "B", "B", "B", "B", "B", "B", "B", "B", "B", "B", "B", "B", "B", "B", "B", "B", "B", "B", "B", "B", "B", "B", "B", "B", "B", "B", "B", "B", "B", "B", "B", "B", "B", "B", "B", "B", "B", "B", "B", "B", "B", "B", "B", "B", "B", "Zr", "Zr", "Zr", "Zr", "Zr", "B", "B", "B", "B", "B", "B", "B", "B", "B", "B", "B", "B", "B", "B", "B"], "cartesian_positions_angstrom": [[-5.897, -2.345, -14.895], [-5.902, -4.113, -14.886], [-2.924, -2.36, -14.919], [-7.324, -4.969, -14.89], [-4.415, -1.461, -14.906], [-10.252, -6.724, -14.905], [-2.945, -4.107, -14.876], [-1.51, -1.475, -14.85], [-5.885, -7.567, -14.846], [-10.256, -4.973, -14.901], [-7.306, -6.705, -14.867], [-7.312, -1.468, -14.907], [-4.435, -5.0, -14.864], [-8.77, -7.618, -14.863], [-2.945, -7.576, -14.849], [-8.789, -4.061, -14.863], [-8.773, -9.316, -14.9], [-5.884, -9.325, -14.848], [-8.78, -12.884, -14.843], [-11.682, -9.325, -14.869], [-7.289, -10.217, -14.899], [-10.254, -10.204, -14.832], [-5.875, -12.824, -14.862], [-4.42, -6.684, -14.843], [-11.686, -12.829, -14.845], [-4.417, -10.223, -14.857], [-4.416, -11.915, -14.824], [-10.251, -11.978, -14.863], [-7.302, -11.962, -14.841], [-8.782, -2.366, -14.88], [-3.899, -2.333, -13.432], [-5.478, -3.213, -13.412], [-3.92, -4.142, -13.368], [-9.822, -5.854, -13.376], [-8.269, -10.179, -13.39], [-8.29, -4.93, -13.361], [-5.453, -8.453, -13.337], [-1.086, -0.608, -13.348], [-8.285, -12.025, -13.346], [-9.839, -11.085, -13.347], [-8.286, -6.736, -13.345], [-3.922, -9.368, -13.33], [-12.661, -12.79, -13.32], [-3.921, -7.548, -13.313], [-8.279, -1.498, -13.341], [-10.233, -8.458, -13.078], [-1.52, -3.26, -13.073], [-5.869, -5.792, -13.037], [-5.862, -0.642, -13.045], [-5.845, -11.084, -13.032], [-7.306, -8.367, -12.214], [-2.931, -0.678, -12.18], [-7.348, -3.242, -12.185], [-2.872, -5.92, -12.102], [-11.703, -11.077, -12.031], [-4.485, -3.028, -11.425], [-8.737, -10.993, -11.168], [-10.828, -8.78, -10.193], [-10.781, -13.121, -10.168], [-6.462, -4.688, -10.094], [-2.161, -4.274, -10.12], [-6.537, -12.738, -9.967], [-6.73, -8.974, -9.813], [-4.328, -8.826, -8.63], [-12.989, -13.056, -8.568], [-8.7, -4.398, -8.559], [-4.314, -4.379, -8.487], [-8.871, -8.694, -8.376], [-8.714, -13.052, -8.434], [-8.759, -6.488, -6.916], [-8.721, -2.168, -7.041], [-4.351, -6.624, -7.017], [-4.367, -2.183, -6.961], [-8.773, -10.9, -6.879], [-4.341, -10.924, -6.973], [-6.555, -10.925, -5.408], [-6.555, -6.555, -5.408], [-10.925, -10.925, -5.408], [-2.185, -6.555, -5.408], [-2.185, -2.185, -5.408], [-6.555, -2.185, -5.408], [-6.555, -8.74, -3.863], [-6.555, -4.37, -3.863], [-10.925, -8.74, -3.863], [-2.185, -4.37, -3.863], [-6.555, -13.11, -3.863], [-10.925, -13.11, -3.863], [0.0, 0.0, -2.318], [-4.37, -8.74, -2.318], [-4.37, 0.0, -2.318], [-8.74, -8.74, -2.318], [-8.74, -4.37, -2.318], [-4.37, -4.37, -2.318], [-4.37, -10.925, -0.772], [-4.37, -6.555, -0.772], [-8.74, -10.925, -0.772], [-8.74, -6.555, -0.772], [-8.74, -2.185, -0.772], [-4.37, -2.185, -0.772], [-6.555, -2.185, 0.772], [-10.925, -10.925, 0.772], [-2.185, -2.185, 0.772], [-6.555, -10.925, 0.772], [-6.555, -6.555, 0.772], [-10.925, -6.555, 0.772], [-10.925, -13.11, 2.318], [-10.925, -8.74, 2.318], [-6.555, -13.11, 2.318], [-6.555, -8.74, 2.318], [-6.555, -4.37, 2.318], [-2.185, -4.37, 2.318], [-4.37, -4.37, 3.863], [-4.37, 0.0, 3.863], [-8.74, -4.37, 3.863], [0.0, 0.0, 3.863], [-4.37, -8.74, 3.863], [-8.74, -8.74, 3.863], [-4.37, -2.185, 5.408], [-8.74, -10.925, 5.408], [-8.74, -2.185, 5.408], [-4.37, -10.925, 5.408], [-4.37, -6.555, 5.408], [-8.74, -6.555, 5.408], [-2.191, -6.511, 6.946], [-2.2, -2.224, 6.968], [-6.562, -6.6, 6.947], [-6.542, -2.206, 6.917], [-10.912, -10.91, 6.916], [-6.57, -10.889, 6.968], [-6.362, -0.002, 8.405], [-10.92, -8.725, 8.452], [-6.554, -4.389, 8.457], [-2.109, -0.002, 8.485], [-6.592, -8.731, 8.589], [-2.225, -4.382, 8.59], [-12.931, -13.11, 9.846], [-4.315, -8.72, 10.023], [-8.691, -4.388, 10.029], [-8.84, -8.578, 10.111], [-4.472, -4.542, 10.114], [-8.61, -13.11, 10.1], [-4.419, -11.026, 11.472], [-8.78, -2.081, 11.48], [-4.576, -2.264, 11.564], [-8.957, -10.853, 11.567], [-9.011, -6.416, 11.711], [-4.642, -6.707, 11.714], [-6.294, -0.008, 12.718], [-6.756, -11.828, 12.731], [-2.382, -1.291, 12.737], [-3.127, -5.432, 13.659], [-7.503, -7.695, 13.66], [-11.932, -10.436, 13.733], [-7.552, -2.689, 13.74], [-4.616, -2.65, 14.541], [-8.989, -10.472, 14.541], [-4.665, -13.114, 14.556], [-9.0, -5.344, 14.6], [-4.631, -7.777, 14.599], [-5.067, -0.009, 14.785], [-10.936, -8.789, 14.854], [-6.564, -4.34, 14.857], [-6.55, -11.274, 14.832], [-2.175, -1.853, 14.835], [-2.18, -3.639, 14.849], [-6.551, -9.489, 14.849], [-9.413, -7.898, 14.9], [-5.041, -5.231, 14.902], [-6.593, -6.12, 14.939], [-10.96, -7.007, 14.936], [-9.39, -2.744, 14.901], [-5.022, -10.388, 14.902], [-10.978, -12.202, 14.885], [-6.608, -0.924, 14.888], [-4.58, -0.888, 16.288], [-8.949, -12.238, 16.288], [-3.179, -1.785, 16.359], [-7.547, -11.341, 16.359], [-1.723, -0.868, 16.298], [-6.094, -12.26, 16.295], [-3.18, -3.54, 16.362], [-7.553, -9.586, 16.359], [-10.442, -11.361, 16.387], [-10.46, -9.676, 16.374], [-6.089, -3.451, 16.374], [-6.071, -1.766, 16.387], [-7.545, -4.37, 16.41], [-3.174, -8.756, 16.406], [-4.62, -4.36, 16.422], [-8.992, -8.768, 16.421], [-8.996, -1.772, 16.346], [-1.708, -4.458, 16.38], [-4.627, -11.355, 16.35], [-6.08, -8.669, 16.377], [-11.946, -12.245, 16.362], [-6.081, -6.981, 16.44], [-10.451, -6.145, 16.438], [-8.98, -7.022, 16.396], [-7.574, -0.88, 16.365], [-4.609, -6.105, 16.397], [-3.199, -7.01, 16.457], [-4.611, -9.592, 16.451], [-7.569, -6.115, 16.46], [-8.981, -3.536, 16.455], [-1.284, -3.604, 17.881], [-5.483, -0.891, 17.85], [-5.645, -11.341, 17.797], [-10.018, -8.856, 17.892], [-5.553, -6.067, 17.901], [-2.771, -2.712, 17.871], [-7.02, -0.004, 17.811], [-7.143, -10.41, 17.868], [-2.74, -7.923, 17.911], [-7.112, -5.204, 17.914], [-1.263, -1.795, 17.802], [-9.85, -12.238, 17.849], [-5.652, -9.528, 17.878], [-9.924, -7.058, 17.902], [-5.649, -4.272, 17.894], [-7.545, -7.847, 18.232], [-3.173, -5.276, 18.231], [-7.579, -2.487, 18.287], [-3.071, -0.013, 18.223], [-11.956, -10.636, 18.288], [-8.051, -4.951, 19.313], [-3.69, -2.905, 19.318], [-8.017, 0.005, 19.136], [-8.059, -10.225, 19.317], [-3.679, -8.173, 19.307], [-9.738, -4.524, 19.32], [-4.905, -1.66, 19.316], [-5.146, -12.241, 19.134], [-9.737, -9.752, 19.349], [-4.905, -6.914, 19.271], [-9.277, -6.21, 19.275], [-5.367, -3.377, 19.35], [-0.749, -0.905, 19.143], [-9.27, -11.47, 19.315], [-5.364, -8.601, 19.31], [-7.656, -6.273, 20.405], [-3.128, -3.342, 20.961], [-7.549, -0.924, 20.546], [-7.687, -11.487, 20.469], [-3.102, -8.538, 20.951], [-7.474, -4.587, 20.957], [-3.325, -1.636, 20.461], [-11.902, -12.216, 20.565], [-7.492, -9.779, 20.951], [-3.284, -6.852, 20.399], [-1.644, -4.226, 20.958], [-6.2, -1.941, 20.468], [-6.178, -12.231, 20.554], [-10.411, -9.482, 20.978], [-6.199, -7.183, 20.405], [-8.843, -3.547, 20.471], [-4.868, -0.898, 20.944], [-4.647, -11.302, 20.544], [-8.913, -8.74, 20.574], [-4.788, -6.117, 20.807], [-9.159, -7.014, 20.808], [-4.544, -4.389, 20.575], [-9.037, -1.835, 20.58], [-9.231, -12.234, 20.942], [-4.468, -9.582, 20.454], [-10.57, -5.938, 20.408], [-6.04, -3.647, 20.983], [-1.818, -0.887, 20.536], [-10.562, -11.19, 20.467], [-6.008, -8.899, 20.951], [-8.346, -6.019, 22.04], [-4.412, -3.594, 22.118], [-8.539, -0.903, 22.04], [-8.35, -11.242, 22.088], [-4.417, -8.827, 22.055], [-10.019, -5.527, 22.063], [-5.648, -2.354, 22.095], [-1.315, -0.021, 22.027], [-10.011, -10.772, 22.088], [-5.646, -7.589, 22.053], [-8.778, -4.301, 22.076], [-3.977, -1.893, 22.086], [-4.186, -12.222, 22.029], [-8.77, -9.536, 22.118], [-3.968, -7.114, 22.031], [-6.111, -10.571, 23.093], [-10.509, -7.874, 23.15], [-6.165, -5.226, 23.17], [-1.711, -2.532, 23.089], [-6.244, -0.004, 23.092], [-6.58, -7.802, 23.469], [-2.212, -5.318, 23.478], [-6.609, -2.574, 23.49], [-2.192, -0.017, 23.466], [-10.984, -10.555, 23.464], [-8.064, -6.913, 23.497], [-3.775, -4.429, 23.493], [-8.119, -1.708, 23.494], [-8.045, -12.213, 23.479], [-3.765, -9.626, 23.452], [-8.128, -8.704, 23.492], [-3.694, -6.213, 23.49], [-8.129, -3.498, 23.487], [-3.679, -0.921, 23.478], [-12.499, -11.411, 23.472]]}, "structure_relaxed_in_r2scan": {"lattice_angstrom": [[-8.74, 0.0, 0.0], [-4.37, -13.11, 0.0], [5.387, 5.752, 39.928]], "species": ["B", "B", "B", "B", "B", "B", "B", "B", "B", "B", "B", "B", "B", "B", "B", "B", "B", "B", "B", "B", "B", "B", "B", "B", "B", "B", "B", "B", "B", "B", "B", "B", "B", "B", "B", "B", "B", "B", "B", "B", "B", "B", "B", "B", "B", "Zr", "Zr", "Zr", "Zr", "Zr", "Al", "Al", "Al", "Al", "Al", "Al", "Zr", "Sb", "Sb", "Sb", "Sb", "Sb", "Sb", "Al", "Al", "Al", "Al", "Al", "Al", "Sb", "Sb", "Sb", "Sb", "Sb", "Sb", "Al", "Al", "Al", "Al", "Al", "Al", "Sb", "Sb", "Sb", "Sb", "Sb", "Sb", "Al", "Al", "Al", "Al", "Al", "Al", "Sb", "Sb", "Sb", "Sb", "Sb", "Sb", "Al", "Al", "Al", "Al", "Al", "Al", "Sb", "Sb", "Sb", "Sb", "Sb", "Sb", "Al", "Al", "Al", "Al", "Al", "Al", "Sb", "Sb", "Sb", "Sb", "Sb", "Sb", "Al", "Al", "Al", "Al", "Al", "Al", "Sb", "Sb", "Sb", "Sb", "Sb", "Sb", "Al", "Al", "Al", "Al", "Al", "Al", "Sb", "Sb", "Sb", "Sb", "Sb", "Sb", "Zr", "Al", "Al", "Al", "Al", "Al", "Al", "Zr", "Zr", "Zr", "Zr", "Zr", "B", "B", "B", "B", "B", "B", "B", "B", "B", "B", "B", "B", "B", "B", "B", "B", "B", "B", "B", "B", "B", "B", "B", "B", "B", "B", "B", "B", "B", "B", "B", "B", "B", "B", "B", "B", "B", "B", "B", "B", "B", "B", "B", "B", "B", "B", "B", "B", "B", "B", "B", "B", "B", "B", "B", "B", "B", "B", "B", "B", "Zr", "Zr", "Zr", "Zr", "Zr", "B", "B", "B", "B", "B", "B", "B", "B", "B", "B", "B", "B", "B", "B", "B", "B", "B", "B", "B", "B", "B", "B", "B", "B", "B", "B", "B", "B", "B", "B", "B", "B", "B", "B", "B", "B", "B", "B", "B", "B", "B", "B", "B", "B", "B", "B", "B", "B", "B", "B", "B", "B", "B", "B", "B", "B", "B", "B", "B", "B", "Zr", "Zr", "Zr", "Zr", "Zr", "B", "B", "B", "B", "B", "B", "B", "B", "B", "B", "B", "B", "B", "B", "B"], "cartesian_positions_angstrom": [[-5.858, -2.255, -14.874], [-5.858, -4.035, -14.909], [-2.872, -2.284, -14.92], [-7.272, -4.882, -14.9], [-4.371, -1.384, -14.888], [-10.203, -6.632, -14.883], [-2.889, -4.028, -14.878], [-1.471, -1.388, -14.842], [-5.852, -7.482, -14.872], [-10.2, -4.876, -14.9], [-7.26, -6.617, -14.896], [-7.264, -1.373, -14.891], [-4.387, -4.922, -14.886], [-8.727, -7.527, -14.853], [-2.897, -7.48, -14.856], [-8.735, -3.96, -14.866], [-8.742, -9.222, -14.869], [-5.852, -9.238, -14.854], [-8.734, -12.807, -14.846], [-11.641, -9.228, -14.867], [-7.248, -10.137, -14.891], [-10.222, -10.101, -14.829], [-5.824, -12.733, -14.872], [-4.382, -6.599, -14.878], [-11.636, -12.732, -14.839], [-4.379, -10.124, -14.869], [-4.367, -11.814, -14.838], [-10.203, -11.896, -14.862], [-7.242, -11.876, -14.839], [-8.741, -2.267, -14.872], [-3.856, -2.275, -13.406], [-5.423, -3.158, -13.405], [-3.889, -4.07, -13.361], [-9.767, -5.748, -13.357], [-8.232, -10.088, -13.361], [-8.253, -4.849, -13.354], [-5.405, -8.352, -13.335], [-1.022, -0.514, -13.326], [-8.259, -11.936, -13.341], [-9.783, -10.994, -13.339], [-8.247, -6.62, -13.338], [-3.893, -9.252, -13.318], [-12.622, -12.697, -13.301], [-3.893, -7.46, -13.318], [-8.239, -1.39, -13.314], [-10.214, -8.362, -13.077], [-1.468, -3.177, -13.092], [-5.83, -5.716, -13.05], [-5.831, -0.561, -13.043], [-5.81, -10.966, -13.032], [-7.275, -8.263, -12.246], [-2.883, -0.564, -12.252], [-7.312, -3.147, -12.236], [-2.86, -5.818, -12.172], [-11.655, -10.983, -12.144], [-4.523, -2.906, -11.357], [-8.732, -10.915, -11.141], [-10.756, -8.726, -10.157], [-10.807, -13.018, -10.16], [-6.49, -4.703, -10.117], [-2.231, -4.211, -10.114], [-6.692, -12.878, -9.878], [-6.628, -9.064, -9.881], [-4.254, -8.822, -8.626], [-13.056, -13.044, -8.612], [-8.714, -4.342, -8.579], [-4.372, -4.376, -8.496], [-8.773, -8.719, -8.389], [-8.825, -13.093, -8.367], [-8.743, -6.484, -6.946], [-8.722, -2.142, -7.035], [-4.353, -6.62, -7.013], [-4.384, -2.216, -6.924], [-8.768, -10.903, -6.866], [-4.344, -10.928, -6.975], [-6.555, -10.925, -5.408], [-6.555, -6.555, -5.408], [-10.925, -10.925, -5.408], [-2.185, -6.555, -5.408], [-2.185, -2.185, -5.408], [-6.555, -2.185, -5.408], [-6.555, -8.74, -3.863], [-6.555, -4.37, -3.863], [-10.925, -8.74, -3.863], [-2.185, -4.37, -3.863], [-6.555, -13.11, -3.863], [-10.925, -13.11, -3.863], [0.0, 0.0, -2.318], [-4.37, -8.74, -2.318], [-4.37, 0.0, -2.318], [-8.74, -8.74, -2.318], [-8.74, -4.37, -2.318], [-4.37, -4.37, -2.318], [-4.37, -10.925, -0.772], [-4.37, -6.555, -0.772], [-8.74, -10.925, -0.772], [-8.74, -6.555, -0.772], [-8.74, -2.185, -0.772], [-4.37, -2.185, -0.772], [-6.555, -2.185, 0.772], [-10.925, -10.925, 0.772], [-2.185, -2.185, 0.772], [-6.555, -10.925, 0.772], [-6.555, -6.555, 0.772], [-10.925, -6.555, 0.772], [-10.925, -13.11, 2.318], [-10.925, -8.74, 2.318], [-6.555, -13.11, 2.318], [-6.555, -8.74, 2.318], [-6.555, -4.37, 2.318], [-2.185, -4.37, 2.318], [-4.37, -4.37, 3.863], [-4.37, 0.0, 3.863], [-8.74, -4.37, 3.863], [0.0, 0.0, 3.863], [-4.37, -8.74, 3.863], [-8.74, -8.74, 3.863], [-4.37, -2.185, 5.408], [-8.74, -10.925, 5.408], [-8.74, -2.185, 5.408], [-4.37, -10.925, 5.408], [-4.37, -6.555, 5.408], [-8.74, -6.555, 5.408], [-2.19, -6.515, 6.965], [-2.194, -2.237, 6.978], [-6.56, -6.597, 6.965], [-6.547, -2.214, 6.926], [-10.917, -10.897, 6.926], [-6.565, -10.874, 6.978], [-6.42, -0.0, 8.4], [-10.93, -8.723, 8.463], [-6.559, -4.389, 8.462], [-2.133, -0.0, 8.463], [-6.585, -8.726, 8.609], [-2.213, -4.384, 8.608], [-12.971, -13.11, 9.878], [-4.306, -8.654, 10.081], [-8.675, -4.458, 10.08], [-8.847, -8.591, 10.121], [-4.475, -4.521, 10.119], [-8.654, -13.111, 10.048], [-4.439, -10.998, 11.482], [-8.804, -2.113, 11.481], [-4.593, -2.216, 11.551], [-8.966, -10.898, 11.55], [-9.096, -6.489, 11.736], [-4.726, -6.621, 11.734], [-6.306, 0.0, 12.793], [-6.764, -11.804, 12.766], [-2.39, -1.313, 12.763], [-3.261, -5.394, 13.743], [-7.631, -7.718, 13.745], [-12.019, -10.436, 13.826], [-7.648, -2.677, 13.827], [-4.727, -2.63, 14.584], [-9.094, -10.484, 14.583], [-4.796, -13.114, 14.614], [-9.106, -5.333, 14.65], [-4.735, -7.783, 14.653], [-5.145, 0.002, 14.843], [-11.027, -8.772, 14.902], [-6.653, -4.34, 14.906], [-6.646, -11.26, 14.879], [-2.278, -1.854, 14.878], [-2.288, -3.627, 14.888], [-6.661, -9.485, 14.89], [-9.529, -7.87, 14.93], [-5.156, -5.242, 14.931], [-6.69, -6.104, 14.964], [-11.063, -7.009, 14.965], [-9.518, -2.741, 14.927], [-5.15, -10.366, 14.926], [-11.081, -12.202, 14.932], [-6.708, -0.915, 14.932], [-4.691, -0.895, 16.353], [-9.059, -12.22, 16.354], [-3.292, -1.78, 16.412], [-7.66, -11.332, 16.419], [-1.833, -0.862, 16.349], [-6.204, -12.253, 16.351], [-3.298, -3.531, 16.406], [-7.67, -9.579, 16.404], [-10.547, -11.352, 16.448], [-10.57, -9.669, 16.429], [-6.198, -3.448, 16.435], [-6.175, -1.766, 16.449], [-7.66, -4.369, 16.45], [-3.289, -8.745, 16.452], [-4.727, -4.353, 16.461], [-9.101, -8.76, 16.463], [-9.102, -1.767, 16.386], [-1.82, -4.453, 16.436], [-4.736, -11.346, 16.381], [-6.19, -8.66, 16.439], [-12.061, -12.241, 16.41], [-6.183, -6.977, 16.489], [-10.555, -6.136, 16.484], [-9.079, -7.009, 16.45], [-7.688, -0.874, 16.412], [-4.707, -6.104, 16.454], [-3.306, -7.002, 16.51], [-4.718, -9.576, 16.491], [-7.675, -6.111, 16.509], [-9.087, -3.536, 16.49], [-1.383, -3.582, 17.93], [-5.601, -0.884, 17.915], [-5.753, -11.328, 17.858], [-10.116, -8.848, 17.955], [-5.658, -6.058, 17.969], [-2.874, -2.7, 17.919], [-7.13, -0.0, 17.872], [-7.246, -10.398, 17.924], [-2.84, -7.924, 17.975], [-7.204, -5.189, 17.972], [-1.377, -1.782, 17.856], [-9.964, -12.235, 17.913], [-5.75, -9.528, 17.937], [-10.033, -7.059, 17.96], [-5.732, -4.271, 17.961], [-7.659, -7.853, 18.299], [-3.286, -5.25, 18.307], [-7.686, -2.538, 18.303], [-3.215, -0.003, 18.251], [-12.06, -10.585, 18.297], [-8.149, -4.98, 19.368], [-3.769, -2.821, 19.366], [-8.124, -0.015, 19.195], [-8.153, -10.251, 19.372], [-3.778, -8.14, 19.378], [-9.816, -4.498, 19.364], [-5.039, -1.648, 19.384], [-5.238, -12.222, 19.189], [-9.822, -9.738, 19.41], [-5.042, -6.912, 19.342], [-9.423, -6.201, 19.325], [-5.425, -3.394, 19.415], [-0.889, -0.886, 19.194], [-9.394, -11.466, 19.376], [-5.452, -8.617, 19.378], [-7.753, -6.272, 20.497], [-3.234, -3.381, 20.96], [-7.639, -0.888, 20.641], [-7.797, -11.495, 20.549], [-3.216, -8.531, 21.02], [-7.595, -4.587, 21.011], [-3.411, -1.633, 20.598], [-12.022, -12.192, 20.596], [-7.6, -9.779, 20.998], [-3.393, -6.843, 20.504], [-1.753, -4.222, 20.986], [-6.308, -1.917, 20.575], [-6.296, -12.251, 20.588], [-10.529, -9.471, 21.024], [-6.311, -7.19, 20.503], [-8.947, -3.536, 20.536], [-4.967, -0.867, 20.988], [-4.771, -11.306, 20.623], [-9.027, -8.731, 20.672], [-4.908, -6.119, 20.88], [-9.253, -7.015, 20.84], [-4.69, -4.404, 20.734], [-9.11, -1.816, 20.599], [-9.352, -12.224, 20.996], [-4.578, -9.585, 20.551], [-10.677, -5.946, 20.512], [-6.192, -3.63, 20.998], [-1.903, -0.899, 20.636], [-10.678, -11.174, 20.537], [-6.123, -8.906, 21.004], [-8.475, -6.012, 22.108], [-4.422, -3.552, 22.236], [-8.688, -0.913, 22.09], [-8.483, -11.254, 22.166], [-4.507, -8.827, 22.149], [-10.142, -5.477, 22.147], [-5.772, -2.428, 22.194], [-1.428, 0.029, 22.083], [-10.132, -10.736, 22.163], [-5.77, -7.628, 22.145], [-8.88, -4.285, 22.145], [-4.158, -1.818, 22.206], [-4.264, -12.233, 22.082], [-8.849, -9.536, 22.203], [-4.106, -7.104, 22.121], [-6.254, -10.505, 23.192], [-10.631, -7.882, 23.231], [-6.252, -5.202, 23.22], [-1.903, -2.608, 23.194], [-6.271, -0.03, 23.19], [-6.698, -7.804, 23.559], [-2.325, -5.318, 23.568], [-6.739, -2.574, 23.57], [-2.294, 0.006, 23.527], [-11.099, -10.558, 23.545], [-8.17, -6.896, 23.569], [-3.858, -4.423, 23.601], [-8.25, -1.706, 23.546], [-8.144, -12.198, 23.56], [-3.879, -9.644, 23.547], [-8.24, -8.68, 23.576], [-3.807, -6.209, 23.577], [-8.257, -3.482, 23.556], [-3.791, -0.882, 23.577], [-12.606, -11.421, 23.534]]}}], "notes_on_the_results": {"notes": ["the search could add or remove atoms at the chemical potentials given, as if from a reservoir, and the interface energy includes what that gained; had the two crystals been their only source, with pure elements left over, the same cells would give 1.80 J/m², or less if those elements reacted in turn"]}, "run_times": ["structure search with the learned potential PET-MAD, 3 runs (260 to 304 atoms): 1,716 to 2,238 s each on 16 vCPUs (AMD EPYC).", "r²SCAN relaxation in our DFT code (304 atoms): 1,209 s on 16 vCPUs (AMD EPYC).", "r²SCAN single point in our DFT code (304 atoms): 450 s on 60 vCPUs (AMD EPYC)."]}